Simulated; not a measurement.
{"formula": "Ca4Sb2S", "space_group": "I-42d", "property": "dielectric response", "method": {"name": "r²SCAN perturbation theory for the field, and r²SCAN+rVV10 finite displacements for the vibrations, at 0 K", "program": "dft", "known_error": "In our tests against measurements, in r²SCAN, electronic permittivities of main-group and closed-shell compounds were typically 4% too high (65 crystals), and static ones from 20 to 40 were 16% off (20, mostly measured at room temperature)."}, "notes": ["In our tests on crystals that have gaps under 1.5 eV and no Pb or Bi, the electronic permittivity was up to 40% off.", "The indices and the reflectance, at normal incidence, hold well below the gap and above the vibrations, and the polarisability is by Clausius and Mossotti's relation. A single permittivity is a mean over directions, and the single index and the reflectance follow from the mean electronic permittivity. The principal indices are listed lowest first, and the birefringence is their spread.", "Tensors have x along a and y in the plane of a and b, and a Born tensor is that of the atom at its site's listed position, with a row for each direction of the field.", "The listed frequencies are harmonic, at Γ and transverse, with each degenerate set given once. Stability away from Γ wasn't calculated.", "The static permittivity is for a cell that keeps its shape, so it leaves out any part from a piezoelectric strain.", "The values leave out spin–orbit coupling.", "The remaining notes are on the crystal's structure and ground state.", "The gap in r²SCAN+rVV10 is typically 20 to 30% too narrow, by our tests.", "With spin–orbit coupling a gap in r²SCAN+rVV10 is usually too narrow, so it needn't be nearer the real one than the gap without."], "caution": "Some of these results are doubtful; see the notes after them.", "structure": {"cell": {"a": 9.103, "c": 9.419}, "sites": [["Ca", "16e", 0.071, 0.1903, 0.3041], ["Sb", "8d", 0.3724, 0.25, 0.125], ["S", "4a", 0, 0, 0]], "relaxed_in": "r²SCAN+rVV10", "starting_structure": "a calculated one from the Materials Project"}, "values": {"static_permittivity": 27.1, "electronic_permittivity": 8.08, "ionic_permittivity": 19.0, "refractive_index": 2.84, "principal_refractive_indices": [2.821, 2.821, 2.886], "birefringence": 0.065, "reflectance_below_the_gap": 0.23, "electronic_polarisability_Å3_per_formula_unit": 32.7, "static_permittivity_tensor": [[17.6, 0, 0], [0, 17.6, 0], [0, 0, 45.9]], "electronic_permittivity_tensor": [[7.96, 0, 0], [0, 7.96, 0], [0, 0, 8.33]], "born_charges_e": [{"site": "Ca", "mean": 2.24, "tensor": [[2.37, -0.19, -0.23], [-0.16, 2.08, 0.01], [-0.19, 0, 2.28]]}, {"site": "Sb", "mean": -2.98, "tensor": [[-2.88, 0, 0], [0, -2.95, 0.13], [0, 0.02, -3.11]]}, {"site": "S", "mean": -3.03, "tensor": [[-3.09, -0.06, 0], [0.06, -3.09, 0], [0, 0, -2.9]]}], "infrared_active_frequencies_cm-1": [50, 70, 88, 98, 105, 122, 135, 155, 163, 170, 182, 188, 198, 200, 230], "permittivity_that_each_adds": [10.0, 0.58, 0.13, 0.25, 0.97, 1.2, 1.31, 0.21, 0.65, 0.81, 1.12, 0.15, 0.27, 1.02, 0.26], "other_optical_frequencies_cm-1": [50, 71, 94, 98, 109, 127, 154, 157, 197, 197, 202, 209, 210, 242], "highest_polar_longitudinal_frequency_cm-1": 257}, "ground_state": {"method": "r²SCAN+rVV10", "program": "dft", "energy_above_hull_meV_per_atom": 68, "magnetic_order": "none"}, "notes_on_the_results": {"notes": ["The least direct gap is only 1.47 eV in r²SCAN+rVV10, whose gaps are usually too narrow, so the electronic permittivity and the figures that grow with it may be too large. In our tests r²SCAN's ε∞ was 7% above measurement in GaAs, but 29% in Cu₂O, whose band edge has d states.", "Of the 19.0 that the ions add to the mean permittivity, 10.0 comes from the vibration at 50 cm⁻¹ (kinetic energy 56% S, 23% Sb and 21% Ca). The polar vibrations' mean frequency, weighted by what each adds and taken over inverse squares, is 64 cm⁻¹.", "The lowest optical vibration's kinetic energy is 56% S, 23% Sb and 21% Ca, and the highest one's 96% Ca."]}, "run_times": {"this_property": ["r²SCAN+rVV10 finite-difference Γ-point phonons with their ground state, 2 runs (14 atoms): 99 s (4×4×4 k-mesh) and 6.3 min (256 k-points) on 16 vCPUs.", "r²SCAN DFPT permittivity and Born charges with their ground state (14 atoms, 4×4×4 k-mesh, further k-points of its own for the field's response): 34 s on 16 vCPUs (AMD EPYC).", "Together these used 2.3 vCPU-hours."]}}